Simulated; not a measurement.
{"formula": "Sc2BiSe", "space_group": "R-3m", "property": "relaxed structure and formation energy", "method": {"name": "r²SCAN", "program": "our DFT code", "known_error": "On compounds other than oxides and halides in our tests, it missed measured formation enthalpies by 0.06 eV per atom and volumes by 1.6% on average. Its competing phases and elements may have used any of our builds. Put on one zero, their energies agreed within 0.13 meV per atom in nine of ten, but about one magnetic run in fifty ended in another state."}, "notes": ["A learned potential took the relaxation's first steps, and DFT finished it. No distortion of lower symmetry was looked for, except any that an order of spins or orbitals brings, so the crystal may be unstable against one.", "The values with spin–orbit coupling rest on a further run, with no atom moved. All the others leave it out. In our tests on six compounds, our DFT code and VASP differed by 0.01 eV per atom on average in the coupling's effect on the formation energy.", "The hull is built from a list of measured and predicted phases of these elements, in the same method. Most of those were relaxed by a learned potential and then loosely by DFT, which in a few left the potential's cell as it was.", "In our tests the cohesive energies of 22 transition metals missed by 0.4 eV per atom on average, and a compound carries its elements' errors in proportion.", "Without spin–orbit coupling, which lowers free atoms of Tl, Pb, Bi and Po, the cohesive energy is too high.", "The states at the Fermi level are averaged over about 0.1 eV.", "The formation energy is relative to hcp Sc (ferromagnetic in r²SCAN, unlike the real metal; the moments lower that metal by about 40 meV per Sc atom), rhombohedral Bi and trigonal Se.", "Our list of phases has no other structure of this formula, so none was compared."], "structure": {"cell": {"a": 4.028, "c": 20.115}, "sites": [["Sc", "6c", 0, 0, 0.242], ["Bi", "3a", 0, 0, 0], ["Se", "3b", 0, 0, 0.5]], "relaxed_in": "r²SCAN", "before_relaxation": {"source": "a calculated one from the Alexandria database", "space_group": "R-3m", "cell": {"a": 4.026, "c": 20.303}, "sites": [["Sc", "6c", 0, 0, 0.2407], ["Bi", "3a", 0, 0, 0], ["Se", "3b", 0, 0, 0.5]]}}, "values": {"formation_energy_eV_per_atom": -1.29, "energy_above_hull_meV_per_atom": 53, "cohesive_energy_eV_per_atom": 4.51, "band_gap_eV": 0.0, "states_at_fermi_level_per_eV_per_atom": 0.52, "unenhanced_sommerfeld_coefficient_mJ_per_K2_per_mol_of_atoms": 1.23, "density_g_per_cm3": 6.66, "volume_Å3_per_atom": 23.55, "magnetic_order": "none", "formation_energy_with_spin_orbit_eV_per_atom": -1.277, "band_gap_with_spin_orbit_eV": 0.0, "states_at_fermi_level_with_spin_orbit_per_eV_per_atom": 0.53, "dimensions_of_bonding": 3, "is_polar": false, "nearest_neighbours_Å": {"Sc–Se": 2.78, "Sc–Bi": 2.96}, "neighbours": {"Sc": "3 Se at 2.78 Å and 3 Bi at 2.96 Å", "Bi": "6 Sc at 2.96 Å [octahedron, angles 86 to 94°]", "Se": "6 Sc at 2.78 Å [SeSc₆ octahedron, angles 87 to 93°]"}, "shortest_distances_of_other_pairs_Å": {"Sc–Sc": 3.82}, "lowest_mixture_of_other_formulas": [{"formula": "ScBi", "space_group": "P6_3/mmc", "share_of_atoms": 0.5, "formation_energy_eV_per_atom": -0.85, "structure_is_from": "our own calculations"}, {"formula": "ScSe", "space_group": "P6_3/mmc", "share_of_atoms": 0.5, "formation_energy_eV_per_atom": -1.836, "structure_is_by_analogy": true}], "energy_above_that_mixture_meV_per_atom": 53}, "notes_on_the_results": {"notes": ["Through its 3 Se, Sc shares edges with 3 Sc, and corners with 9 Sc (Sc–Se–Sc 93 to 180°). That count leaves out Bi.", "The ScSe in the mixture lies 33 meV per atom below a measured form, which is in space group Fm-3m (COD 1537916).", "No lower state came from starting with parallel spins."]}, "run_times": {"relaxation_and_ground_state": ["The learned potential PET-MAD, first guess at the structure, which DFT may not use (4 atoms): 11 s on 4 vCPUs (AMD EPYC).", "Our DFT code, r²SCAN single point, 4 runs (4 atoms): from 4 s (500 k-points, light settings) to 7 s (108 k-points, spin-polarised) on 4 vCPUs (AMD EPYC), summing to 23 s.", "Our DFT code, r²SCAN relaxation (4 atoms, 500 k-points, 5 steps): 10 s on 4 vCPUs (AMD EPYC).", "Our DFT code, r²SCAN relaxation (4 atoms, 2,704 k-points, 5 steps): 9 s on 16 vCPUs (AMD EPYC).", "Our DFT code, r²SCAN single point with band energies (4 atoms, 500 k-points, bands at 213 k-points): 8 s on 4 vCPUs (AMD EPYC).", "Our DFT code, r²SCAN single point with density of states (4 atoms, 1,372 k-points): 10 s on 4 vCPUs (AMD EPYC).", "Our DFT code, r²SCAN+SOC single point with density of states (4 atoms, 1,372 k-points): 12 s on 16 vCPUs (AMD EPYC).", "Together these used 9.7 vCPU-minutes."]}}